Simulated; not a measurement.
{"formula": "Tl2SmP2S7", "space_group": "C2/c", "property": "effective masses", "method": {"name": "r²SCAN+rVV10 without spin–orbit coupling or phonons, as the bare bands' conductivity masses, averaged over each edge's carriers at 300 K", "program": "Our DFT code and BoltzTraP2 26.3.1", "known_error": "We have no test with 4f electrons in the core, and in our tests against HSE06 with spin–orbit coupling, r²SCAN's mean masses were 8% off for the electrons of 12 semiconductors and 13% off for the holes of nine, which were mostly too light."}, "notes": ["A carrier's mass is the harmonic mean over directions.", "The distance to the next band is the least at one k-point, among the states within 0.1 eV of the edge.", "Spin–orbit coupling on its heavy atoms can change the masses markedly.", "Real 4f levels, which are left out, can lie within the gap, and then take the place of a band edge.", "Coordinates of k are in the reciprocal axes of the conventional cell.", "The remaining notes are on the crystal's structure and ground state.", "Sm is calculated as trivalent, with its 4f electrons held in the core, so their moment and levels are left out. Its PAW file is pslibrary's, regenerated with an added f projector that was set by agreement with VASP.", "Sm's empty 4f level may really lie below the conduction band, and narrow the gap.", "The gap in r²SCAN+rVV10 is usually too narrow, unless a real 4f level lies inside it.", "The ground state's values with spin–orbit coupling are our DFT code's without it, plus the changes that VASP finds in r²SCAN, since our DFT code can't add it with our PAW files that hold 4f electrons in the core."], "caution": "The crystal's structure or ground state is in some doubt; see the notes after the results.", "values": {"electron_mass_mₑ": 1.2, "electron_masses_by_direction_mₑ": {"along b": 0.66, "at 4° from [10−1]": 1.3, "at 9° from [101]": 4.1}, "electron_density_of_states_mass_mₑ": 1.9, "effective_density_of_conduction_states_at_300_K_per_cm3": 6.4e+19, "conduction_bottom_at": "near k = (0.25, 0, 0.2)", "distance_to_the_next_conduction_band_eV": 0.0, "hole_mass_mₑ": 1.4, "hole_masses_by_direction_mₑ": {"along b": 0.65, "at 11° from the normal to the bc plane": 2.1, "at 11° from c": 6.7}, "hole_density_of_states_mass_mₑ": 2.5, "effective_density_of_valence_states_at_300_K_per_cm3": 9.8e+19, "valence_top_at": "near k = (0.58, 0, 0.13)", "distance_to_the_next_valence_band_eV": 0.0}, "structure": {"cell": {"a": 22.759, "b": 6.687, "c": 18.501, "beta": 122}, "sites": [["Tl", "8f", 0.0105, 0.0292, 0.38], ["Tl", "8f", 0.1828, 0.499, 0.5256], ["Sm", "8f", 0.154, 0.4581, 0.735], ["P", "8f", 0.0487, 0.4741, 0.8126], ["P", "8f", 0.1655, -0.0023, 0.6349], ["S", "8f", 0.0171, 0.477, 0.895], ["S", "8f", 0.1005, 0.2238, 0.8158], ["S", "8f", 0.1017, 0.281, 0.3131], ["S", "8f", 0.099, 0.2326, 0.5806], ["S", "8f", 0.1056, 0.2527, 0.1009], ["S", "8f", 0.2207, 0.0501, 0.7644], ["S", "8f", 0.2323, 0.0151, 0.0937]], "relaxed_in": "r²SCAN+rVV10", "starting_structure": "a calculated one from the Materials Project"}, "ground_state": {"method": "r²SCAN+rVV10", "program": "our DFT code", "energy_above_hull_meV_per_atom": 0, "magnetic_order_without_4f_moments": "none"}, "notes_on_the_results": {"notes": ["The remaining notes are on the crystal's structure and ground state.", "Learned potentials relaxed some other structures of this formula and put them higher, and DFT didn't calculate them, so one may still be lower."]}, "run_times": {"this_property": ["Our DFT code, r²SCAN+rVV10 single point with band energies, 7 runs (48 atoms, 10 k-points): from 12 s (bands at 2 k-points) to 2.5 min (bands at 320 k-points) on 16 vCPUs (AMD EPYC), summing to 11 min.", "BoltzTraP2, band interpolation and Boltzmann transport (48 atoms, 13 bands, 512 irreducible k-points): 12 s on 4 vCPUs (AMD EPYC).", "Together these used 2.9 vCPU-hours."]}}